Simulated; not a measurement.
{"formula": "Na2PbZnF8", "space_group": "Cmmm", "property": "electric field gradients and quadrupole couplings", "method": {"name": "r²SCAN", "program": "dft", "known_error": "In our tests on 74 crystals, 83 quadrupole couplings of various elements lay typically 10% from the measured ones, and within 25% four times in five, though small ones can be far off."}, "notes": ["The gradients are for atoms at rest. Vzz is the tensor's principal value of largest size. A coupling is the size of eQVzz/h, for the isotope's tabulated quadrupole moment Q (Stone, IAEA, INDC(NDS)-0833, 2021). A site's number counts its element's sites in the structure's order.", "Spin–orbit coupling is left out, which can move the gradients at and beside Pb. In our tests it moved some heavy elements' by next to nothing, and Bi's in Bi₂Se₃ by over half.", "We haven't compared a gradient at Pb with measurement, so the known error doesn't cover it.", "The remaining notes are on the crystal's structure and ground state.", "The gap of a halide in r²SCAN is typically 25 to 35% too narrow, by our tests."], "values": {"sites": {"Na": {"Vzz_1e21_V_per_m2": 0.48, "asymmetry": 0.15, "Vzz_axis": "along b (towards a neighbouring F)", "isotope": "23Na", "quadrupole_coupling_size_MHz": 1.2, "highest_NQR_line_MHz": 0.604}, "Pb": {"Vzz_1e21_V_per_m2": 16.9, "asymmetry": 0.13}, "Zn": {"Vzz_1e21_V_per_m2": -12.7, "asymmetry": 0.38, "isotope": "67Zn", "quadrupole_coupling_size_MHz": 37.5, "highest_NQR_line_MHz": 10.9}, "F1": {"Vzz_1e21_V_per_m2": 14.3, "asymmetry": 0.05}, "F2": {"Vzz_1e21_V_per_m2": 9.59, "asymmetry": 0.12}, "F3": {"Vzz_1e21_V_per_m2": 12.4, "asymmetry": 0.47}}}, "structure": {"cell": {"a": 6.877, "b": 7.287, "c": 6.754}, "sites": [["Na", "4k", 0, 0, 0.2683], ["Pb", "2b", 0.5, 0, 0], ["Zn", "2c", 0.5, 0, 0.5], ["F", "4g", 0.2016, 0, 0], ["F", "4h", 0.2304, 0, 0.5], ["F", "8n", 0, 0.315, 0.2373]], "relaxed_in": "r²SCAN", "starting_structure": "a calculated one from the Alexandria database"}, "ground_state": {"method": "r²SCAN", "program": "dft", "energy_above_hull_meV_per_atom": 48, "magnetic_order": "none"}, "run_times": {"this_property": ["r²SCAN single point with electric field gradients (12 atoms, 216 k-points): 14 s on 4 vCPUs (Intel Xeon)."]}}